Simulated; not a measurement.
{"formula": "Tl3Sc3PaS8", "space_group": "R-3m", "property": "Bader charges", "method": {"name": "r²SCAN+rVV10, with Bader's analysis of the density", "program": "our DFT code", "known_error": "In our tests on over 100 crystals, our DFT code's and VASP's mean charges of an element differed by 0.01 e in the median, and by about 0.3 e at most, in perchlorates, where our DFT code's match a calculation with all the electrons."}, "notes": ["Sites are numbered by element in the order of the structure's list, and are given only where an element's atoms differ by 0.05 e or more.", "A Bader charge is not an oxidation state: in a salt it's usually smaller, and in an alloy it also counts how the atoms share the space.", "Our own script averages the atoms' charges, and gives any maximum of the density on a bond between two like atoms of a non-metal or metalloid to those atoms.", "The values leave out spin–orbit coupling.", "The remaining notes are on the crystal's structure and ground state.", "Few compounds of Pa have been made, so a missing competing phase is likelier than usual.", "A partly filled 5f shell has several states in r²SCAN, and a calculation can end in one that is up to 0.1 eV per atom above the lowest, with another gap and another ranking of the magnetic orders.", "r²SCAN puts the filled 5f levels of protactinium too high and the empty ones too low, so the real gap may be much wider than r²SCAN's.", "The ground state's band edges weren't searched for again with spin–orbit coupling, so its gap with that may be too wide. The ground state's two gaps alone don't show whether spin–orbit coupling has inverted the bands.", "With spin–orbit coupling a gap in r²SCAN+rVV10 is usually too narrow, unless the bands are inverted, so it needn't be nearer the real one than the gap without.", "r²SCAN+rVV10 can choose the wrong magnetic order, or give one to a crystal that really has none."], "caution": "The crystal's structure or ground state is in some doubt; see the notes after the results.", "values": {"mean_charges_e": {"Tl": 0.63, "Sc": 1.87, "Pa": 2.22, "S": -1.21}, "charges_of_unlike_sites_e": {"S1": -1.26, "S2": -1.2}, "mean_basin_volumes_Å3": {"Tl": 29.8, "Sc": 10.3, "Pa": 19.4, "S": 29.0}}, "structure": {"cell": {"a": 7.637, "c": 22.379}, "sites": [["Tl", "9d", 0.5, 0, 0.5], ["Sc", "9e", 0.5, 0, 0], ["Pa", "3a", 0, 0, 0], ["S", "6c", 0, 0, 0.2709], ["S", "18h", 0.1602, 0.8398, 0.602]], "relaxed_in": "r²SCAN+rVV10", "starting_structure": "a calculated one from the Alexandria database"}, "ground_state": {"method": "r²SCAN+rVV10", "program": "our DFT code", "energy_above_hull_meV_per_atom": 38, "magnetic_order": "antiferromagnetic", "kind_of_order_is_decided_in_this_method": false}, "notes_on_the_results": {"notes": ["The remaining notes are on the crystal's structure and ground state.", "The ground state's moments on protactinium are the spins alone, without the orbital moments that spin–orbit coupling brings. The real moments on protactinium, and their order, may be quite different, or they may vanish.", "The magnetic order is undecided, since the states that were compared may fill their orbitals differently."]}, "run_times": {"this_property": ["Our DFT code, r²SCAN+rVV10 single point with Bader charges (30 atoms, 60 k-points, spin-polarised): 2.1 min on 16 vCPUs (Intel Xeon)."]}}